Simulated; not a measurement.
{"title": "Cl* + H* → HCl(g), at neighbouring atoms of two dimers in one row (Ge–Cl and Sn–H) on Ge(001)-2×1", "sort": "recombinative desorption", "process": "epitaxy on Ge from the vapour, or its doping, pretreatment or contamination", "equation": "Cl* + H* → HCl(g)", "surface": "Ge(001)-2×1: rows of dimers, eight to a cell. It is clean but for the reacting site. The site is neighbouring atoms of two dimers in one row (Ge and Sn), of which the first bears Cl and the second H. In the equation, * marks a group on the surface.", "series": [{"series": "recombinative desorption, as the site's atoms change (reaction: Cl* + H* → HCl(g); crystal: Ge; face: (001)-2×1; cover of the other sites: none; site: neighbouring atoms of two dimers in one row)", "what_changes": "the site's atoms", "here": "at neighbouring atoms of two dimers in one row (Ge–Cl and Sn–H)"}, {"series": "recombinative desorption, as the reaction changes (crystal: Ge; face: (001)-2×1; cover of the other sites: none; site: neighbouring atoms of two dimers in one row; site's atoms: Ge and Sn)", "what_changes": "the reaction", "here": "Cl* + H* → HCl(g), at neighbouring atoms of two dimers in one row (Ge–Cl and Sn–H)"}, {"series": "recombinative desorption, as the site changes (reaction: Cl* + H* → HCl(g); crystal: Ge; face: (001)-2×1; cover of the other sites: none; site's atoms: Ge and Sn)", "what_changes": "the site", "here": "at neighbouring atoms of two dimers in one row (Ge–Cl and Sn–H)"}, {"series": "recombinative desorption, as the cover of the other sites changes (reaction: Cl* + H* → HCl(g); crystal: Ge; face: (001)-2×1; at neighbouring atoms of two dimers in one row (Ge–Cl and Sn–H))", "what_changes": "the cover of the other sites", "here": "none"}], "method": {"slab": "The slab has 7 atomic layers, and was built at the bulk's r²SCAN+rVV10 lattice constants. Its lowest two layers are held, as is the underside's ending of H. The top's reconstruction and cover were chosen, and weren't tested against others. For this record DFT relaxed all but the 64 held atoms of the slab's 146 (SnGe₁₁₁H₃₃Cl), in a periodic cell of 16.00 by 16.00 Å at 90° (2.56 nm²) that is 25 Å high.", "dft": "Plane-wave PAW DFT in our DFT code, with a cutoff of 510 eV (around which the plane waves fade out), the single k-point (0.25, 0.25), Gaussian smearing of 0.02 eV and a dipole correction. Each gas is one molecule in a box, at the same cutoff. Structures were converged on r²SCAN+rVV10's own forces, to 0.03 eV/Å unless a doubt says otherwise, by our optimiser, in which a learned potential only chooses the next point. Each energy is then a single point with a search for lower electronic states, magnetic ones included. The values in HSE06-D3(BJ), rev-vdW-DF2 and RPBE are such single points on r²SCAN+rVV10's structures, and not those methods' own minima or saddles. RPBE has no dispersion term, so can put a state that dispersion binds, as it does a large adsorbed molecule, far too high.", "search": "Paths were searched with the potential PET-MAD (PET-MAD-S 1.6, learned from r²SCAN without spin), with D3(BJ) added. From 1 choice of reacting atoms it relaxed 96 poses with the bonds half made, tried to climb from 2 of them to saddles, and drove the bonds from 10 other starts, and found 12 paths, repeats included. One of the lowest paths was then tried in DFT. Each saddle has a negative curvature in DFT, and was followed down on both sides. A lower path, or another reaction altogether, may exist.", "zero_point_terms": "They are harmonic, from the vibrations of 9 atoms at and around the reacting bonds, with all the others held. Each is for r²SCAN+rVV10's own states, and needn't suit a method whose value is between others."}, "known_errors": ["This sort of step missed our check against measurements. Against 6 measured barriers to the desorption of H₂ from Si, Ge and diamond, and of HCl and HBr from Ge, with zero-point terms added and the lowest of our mechanisms for each, r²SCAN+rVV10 was off by 0.33 eV on average (15% of their mean size), and too high in 4. On the same structures the error was 0.34 eV (15%) in HSE06-D3(BJ), 0.43 eV (19%) in rev-vdW-DF2, 0.49 eV (21%) in RPBE. Of 8 differences over 0.3 eV between those cases, r²SCAN+rVV10 had the right sign in 8, and was off by 0.63 eV (39%) on average. Most of the references rest on desorption peaks with an assumed prefactor, and are uncertain by about 15%. The largest misses, on diamond, are each for one mechanism. ", "In 94 random steps of this kind, a second search with two to four times the tries found a path more than 0.1 eV lower, or one with no barrier, in 6, where barriers averaged 1.0 eV. Six slower ones hadn't ended, and neither search can find a mechanism that wasn't among its routes.", "On our structures, mostly of non-metals, VASP's single points repeated 133 of r²SCAN+rVV10's barriers to 0.008 eV on average (1% of their mean size), and 159 reaction energies to 0.012 eV (1%). A finer k-mesh moved such values by under 0.01 eV on average (under 1%), and by 0.17 eV at most.", "Energies are electronic ones, extrapolated to no smearing, with no zero-point, thermal or entropy terms and no spin–orbit coupling. They hold for this slab and coverage, and the slab's size wasn't varied for this case."], "reacting_bonds": {"site_and_mechanism": "the two groups join and leave", "bonds_to_form": ["Cl146–H145"], "bonds_to_break": ["Sn15–H145"], "bonds_free_to_break_or_stay": ["Ge11–Cl146"]}, "outcome": "One saddle was found on the path. The path's largest rise is from the surface before the step to the products apart.", "values": [{"quantity": "barrier", "definition": "The energy of the saddle less that of the surface before the step.", "eV": {"r²SCAN+rVV10": 1.11, "HSE06-D3(BJ)": 1.17, "rev-vdW-DF2": 0.91, "RPBE": 0.96}, "agreement": "The slab's 3 methods with dispersion span 0.26 eV, or 23% of r²SCAN+rVV10's value.", "zero_point_term_to_add_eV": {"r²SCAN+rVV10": -0.08}}, {"quantity": "reverse barrier", "definition": "The energy of the saddle less that of the path's end.", "eV": {"r²SCAN+rVV10": 0.09, "HSE06-D3(BJ)": 0.22, "rev-vdW-DF2": 0.14, "RPBE": 0.21}, "agreement": "The slab's 3 methods with dispersion span 0.13 eV.", "zero_point_term_to_add_eV": {"r²SCAN+rVV10": -0.08}}, {"quantity": "largest rise", "definition": "Each method's own largest rise from one state to a later one, between the reactants and the products, among the states that it calculated. In r²SCAN+rVV10 it's from the surface before the step to the products apart.", "eV": {"r²SCAN+rVV10": 1.37, "HSE06-D3(BJ)": 1.32, "rev-vdW-DF2": 1.06, "RPBE": 0.96}, "agreement": "The slab's 3 methods with dispersion span 0.31 eV, or 23% of r²SCAN+rVV10's value.", "zero_point_term_to_add_eV": {"r²SCAN+rVV10": -0.03}}, {"quantity": "reaction energy", "definition": "The energy of the products apart less that of the surface before the step. It's negative where the step releases energy. The surface after is the lowest of 3 relaxed forms.", "eV": {"r²SCAN+rVV10": 1.37, "HSE06-D3(BJ)": 1.32, "rev-vdW-DF2": 1.06, "RPBE": 0.72}, "agreement": "The slab's 3 methods with dispersion agree on the sign, and span 0.31 eV, or 23% of r²SCAN+rVV10's value. RPBE, without dispersion, has the same sign as r²SCAN+rVV10.", "zero_point_term_to_add_eV": {"r²SCAN+rVV10": -0.03}}, {"quantity": "reaction energy before anything leaves", "definition": "The energy of the path's end less that of the surface before the step.", "eV": {"r²SCAN+rVV10": 1.02, "HSE06-D3(BJ)": 0.95, "rev-vdW-DF2": 0.77, "RPBE": 0.75}, "agreement": "The slab's 3 methods with dispersion agree on the sign, and span 0.25 eV, or 25% of r²SCAN+rVV10's value. RPBE, without dispersion, has the same sign as r²SCAN+rVV10.", "zero_point_term_to_add_eV": {"r²SCAN+rVV10": 0.01}}, {"quantity": "desorption energy of what leaves", "definition": "The energy of the products apart less that of the path's end. It includes the surface's relaxation afterwards, and no barrier to it was searched for.", "eV": {"r²SCAN+rVV10": 0.35, "HSE06-D3(BJ)": 0.37, "rev-vdW-DF2": 0.29, "RPBE": -0.03}, "agreement": "The slab's 3 methods with dispersion agree on the sign, and span 0.08 eV, or 23% of r²SCAN+rVV10's value.", "zero_point_term_to_add_eV": {"r²SCAN+rVV10": -0.03}}], "rate_constants": {"about": "log₁₀ of rates in s⁻¹ over one saddle at one site, by harmonic transition-state theory. Each takes its method's energies, and r²SCAN+rVV10's quantum vibrations of the atoms that the zero-point terms cover, with those under 50 cm⁻¹ raised to that. The spread is that of the methods with dispersion. It isn't the whole error, since tunnelling, other paths, anharmonic motion and the other atoms' entropy are left out. None is given where a barrier is too low for the theory, or from a molecule that the method binds by under 3kT. They haven't been checked against measurements, and aren't rates of growth or etching.", "tables": [{"of": "From the surface before the step over the saddle. The products lie above this saddle, so the whole step can be far slower.", "rates": [{"celsius": 300, "log10_per_second": {"r²SCAN+rVV10": 3.6, "HSE06-D3(BJ)": 3.0, "rev-vdW-DF2": 5.3, "RPBE": 4.9}, "spread_in_decades": 2.3}, {"celsius": 400, "log10_per_second": {"r²SCAN+rVV10": 5.0, "HSE06-D3(BJ)": 4.5, "rev-vdW-DF2": 6.4, "RPBE": 6.1}, "spread_in_decades": 1.9}, {"celsius": 500, "log10_per_second": {"r²SCAN+rVV10": 6.0, "HSE06-D3(BJ)": 5.6, "rev-vdW-DF2": 7.3, "RPBE": 7.0}, "spread_in_decades": 1.7}]}, {"of": "Backwards from the path's end over the saddle. The molecule can desorb instead, so this doesn't rank gases by how readily they react.", "rates": [{"celsius": 300, "log10_per_second": {"r²SCAN+rVV10": null, "HSE06-D3(BJ)": 10.6, "rev-vdW-DF2": 11.3, "RPBE": null}}, {"celsius": 400, "log10_per_second": {"r²SCAN+rVV10": null, "HSE06-D3(BJ)": 10.8, "rev-vdW-DF2": 11.4, "RPBE": null}}, {"celsius": 500, "log10_per_second": {"r²SCAN+rVV10": null, "HSE06-D3(BJ)": 10.9, "rev-vdW-DF2": 11.5, "RPBE": null}}]}]}, "states": {"about": "All of these are r²SCAN+rVV10's, unless a key names another method. An atom's number is its place in the cell, and a bonded neighbour is any atom within about 1.3 times the sum of the covalent radii, which at a saddle can be a mere contact. Energies count from the surface before the step, with any arriving gas far away. An imaginary wavenumber is from DFT's curvature along a direction that the optimiser's model gave, so its size is a lower limit. Stiff vibrations are the harmonic ones above 1300 cm⁻¹, of the atoms around the reacting bonds alone. Bader's charges are left out where their basins were doubtful, and on a slab with covalent bonds between like atoms, where their signs can mislead. Löwdin's are on another scale, and are too positive by the electrons that their orbitals miss, as their mean shows. A slab's gap and edges are those of the whole thin slab at its k-points, surface states and underside included, so they aren't the material's own. Those points omit Γ, so they can overstate even the slab's gap, and serve only to compare states. Where a molecule has no bound empty level, its LUMO is a state of its box. The dipole is the whole cell's, and is positive where its positive end is on top.", "in_order": [{"state": "the surface before the step", "is": "a minimum", "energy_eV": 0.0, "lengths_Å": {"Cl146–H145": 4.1, "Sn15–H145": 1.71, "Ge11–Cl146": 2.21}, "stiff_vibrations_per_cm": [1873], "bonded_neighbours_Å": {"Ge11": "Cl146 2.21, Ge27 2.45, Ge23 2.45, Ge12 2.58", "Sn15": "H145 1.71, Ge27 2.61, Ge31 2.62, Ge16 2.68", "H145": "Sn15 1.71", "Cl146": "Ge11 2.21"}, "loewdin_charges_e": {"Ge11": 0.29, "Sn15": 0.36, "H145": -0.06, "Cl146": -0.29, "mean of all atoms": 0.03}, "gap_eV": {"r²SCAN+rVV10": 0.75, "HSE06-D3(BJ)": 1.09}, "band_edges_from_the_vacuum_eV": {"r²SCAN+rVV10": {"highest_filled": -5.29, "lowest_empty": -4.54}, "HSE06-D3(BJ)": {"highest_filled": -5.39, "lowest_empty": -4.3}}, "dipole_e_Å": -0.31}, {"state": "the path's start", "is": "a minimum", "energy_eV": 0.0, "lengths_Å": {"Cl146–H145": 4.11, "Sn15–H145": 1.71, "Ge11–Cl146": 2.21}}, {"state": "the saddle", "is": "a saddle", "energy_eV": 1.11, "lengths_Å": {"Cl146–H145": 1.57, "Sn15–H145": 2.04, "Ge11–Cl146": 2.47}, "angles_deg": {"Sn15–H145–Cl146": 157, "Ge11–Cl146–H145": 92}, "imaginary_wavenumber_per_cm": 539, "bonded_neighbours_Å": {"Ge11": "Ge27 2.45, Ge23 2.48, Ge12 2.58, Cl146 2.47", "Sn15": "H145 2.04, Ge27 2.66, Ge31 2.68, Ge16 2.70", "H145": "Cl146 1.57, Sn15 2.04", "Cl146": "H145 1.57, Ge11 2.47"}, "loewdin_charges_e": {"Ge11": 0.22, "Sn15": 0.1, "H145": 0.12, "Cl146": -0.13, "mean of all atoms": 0.03}, "gap_eV": {"r²SCAN+rVV10": 0.75, "HSE06-D3(BJ)": 1.1}, "dipole_e_Å": -0.11}, {"state": "the path's end", "is": "a minimum", "energy_eV": 1.02, "lengths_Å": {"Cl146–H145": 1.32, "Sn15–H145": 2.65, "Ge11–Cl146": 2.8}, "stiff_vibrations_per_cm": [2374], "bonded_neighbours_Å": {"Ge11": "Ge27 2.44, Ge23 2.45, Ge12 2.56", "Sn15": "Ge31 2.71, Ge27 2.71, Ge16 2.73", "H145": "Cl146 1.32", "Cl146": "H145 1.32"}, "loewdin_charges_e": {"Ge11": 0.2, "Sn15": 0.01, "H145": 0.23, "Cl146": -0.07, "mean of all atoms": 0.03}, "gap_eV": {"r²SCAN+rVV10": 0.75, "HSE06-D3(BJ)": 1.1}, "dipole_e_Å": -0.02}, {"state": "the surface after the step", "is": "a minimum", "bonded_neighbours_Å": {"Ge11": "Ge23 2.43, Ge27 2.43, Ge12 2.53", "Sn15": "Ge31 2.72, Ge27 2.72, Ge16 2.75"}, "loewdin_charges_e": {"Ge11": 0.2, "Sn15": 0.09, "mean of all atoms": 0.03}, "gap_eV": {"r²SCAN+rVV10": 0.74, "HSE06-D3(BJ)": 1.08}, "band_edges_from_the_vacuum_eV": {"r²SCAN+rVV10": {"highest_filled": -5.12, "lowest_empty": -4.38}, "HSE06-D3(BJ)": {"highest_filled": -5.21, "lowest_empty": -4.13}}, "dipole_e_Å": -0.07}, {"state": "the leaving gas", "is": "a molecule of HCl", "lengths_Å": {"Cl146–H145": 1.28}, "stiff_vibrations_per_cm": [2975], "bonded_neighbours_Å": {"H145": "Cl146 1.28", "Cl146": "H145 1.28"}, "loewdin_charges_e": {"H145": 0.28, "Cl146": -0.19, "mean of all atoms": 0.05}, "homo_lumo_gap_eV": {"r²SCAN+rVV10": 7.77, "HSE06-D3(BJ)": 8.29}}]}, "structures": {"about": "Positions in Å of the reacting groups and the atoms that hold them, with the vacuum along +z. The slab is periodic in its plane, so two bonded atoms may be printed a cell apart. The minima and saddles are r²SCAN+rVV10's.", "the path's start": "Ge11 8.85 7.93 15.30; Ge12 11.39 7.99 15.80; Sn15 8.69 12.00 15.49; Ge16 11.31 11.99 14.94; Ge23 8.11 5.91 14.13; Ge27 8.05 9.89 14.08; Ge31 8.04 14.09 14.05; H145 8.30 12.08 17.16; Cl146 7.83 8.00 17.27", "the saddle": "Ge11 8.91 8.06 15.11; Ge12 11.39 8.03 15.78; Sn15 8.61 11.91 15.77; Ge16 11.18 11.99 14.94; Ge23 8.08 5.92 14.19; Ge27 8.12 10.05 13.93; Ge31 8.03 13.97 14.15; H145 8.14 10.30 16.93; Cl146 7.92 8.78 17.26", "the path's end": "Ge11 8.95 7.99 14.98; Ge12 11.38 8.01 15.76; Sn15 8.58 11.97 15.92; Ge16 11.14 11.99 14.96; Ge23 8.08 5.86 14.14; Ge27 8.09 10.08 14.05; Ge31 8.06 13.94 14.14; H145 7.91 9.77 17.23; Cl146 7.76 8.48 17.46"}, "run_times": ["relaxations with the learned potential PET-MAD and D3(BJ) (146 atoms): 62 s on 8 vCPUs (AMD EPYC).", "r²SCAN+rVV10 relaxation in our DFT code, with the learned potential PET-MAD choosing the steps, 10 runs (144 to 148 atoms): 90 to 991 s each on 16 vCPUs (AMD EPYC, Intel Xeon).", "r²SCAN+rVV10 single point in our DFT code, with a search for lower electronic states, 12 runs (144 to 146 atoms): 228 to 2,361 s each on 16 vCPUs (AMD EPYC, Intel Xeon).", "search for the step's paths with the learned potential PET-MAD and D3(BJ) (146 atoms): 490 s on 16 vCPUs (AMD EPYC).", "r²SCAN+rVV10 search for saddles and their ends in our DFT code, with the learned potential PET-MAD choosing the steps (146 atoms): 1,812 s on 16 vCPUs (AMD EPYC).", "r²SCAN+rVV10 relaxation of a molecule in our DFT code, with the learned potential PET-MAD choosing the steps (2 atoms): 27 s on 8 vCPUs (Intel Xeon).", "r²SCAN+rVV10 single point of a molecule in our DFT code, with a search for lower electronic states (2 atoms): 19 s on 8 vCPUs (AMD EPYC).", "rev-vdW-DF2 single point of a molecule in our DFT code, with a search for lower electronic states (2 atoms): 34 s on 8 vCPUs (Intel Xeon).", "RPBE single point of a molecule in our DFT code, with a search for lower electronic states (2 atoms): 24 s on 8 vCPUs (Intel Xeon).", "HSE06-D3(BJ) single point of a molecule in our DFT code, with a search for lower electronic states (2 atoms): 56 s on 8 vCPUs (Intel Xeon).", "rev-vdW-DF2 single point in our DFT code, with a search for lower electronic states (146 atoms): 163 s on 16 vCPUs (AMD EPYC).", "RPBE single point in our DFT code, with a search for lower electronic states (146 atoms): 162 s on 16 vCPUs (AMD EPYC).", "HSE06-D3(BJ) single point in our DFT code, with a search for lower electronic states (146 atoms): 40 s on one H100.", "rev-vdW-DF2 single points on 3 structures in our DFT code, with a search for lower electronic states (146 atoms): 1,473 s on 16 vCPUs (Intel Xeon).", "RPBE single points on 3 structures in our DFT code, with a search for lower electronic states (146 atoms): 751 s on 16 vCPUs (Intel Xeon).", "HSE06-D3(BJ) single points on 3 structures in our DFT code, with a search for lower electronic states (146 atoms): 109 s on one H100.", "r²SCAN+rVV10 force constants by finite differences in our DFT code, 4 runs (144 to 146 atoms): 1,613 to 2,258 s each on 16 vCPUs (AMD EPYC).", "r²SCAN+rVV10 force constants by finite differences in our DFT code (2 atoms): 36 s on 8 vCPUs (Intel Xeon)."]}